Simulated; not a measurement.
{"formula": "Ni4Pt4Cu", "space_group": "I4/mmm", "property": "plasma frequency and Fermi velocity", "method": {"name": "r²SCAN", "program": "The DFT code and BoltzTraP2 26.3.1", "known_error": "In our tests on 28 metals, its plasma frequencies missed the measured ones by 13% in the median and were mostly too high, most of all in the magnets Fe and FeSn, at 1.7 and 2.6 times the measured."}, "notes": ["BoltzTraP2 interpolated the bands from 430 irreducible k-points. The sums over the Fermi surface are at 300 K, without spin–orbit coupling. The plasma frequency is Drude's, unscreened. All electrons are taken to have one mean free path λ, which isn't calculated. Correlations that make electrons heavier are left out.", "These are the figures of the magnetic order that is given, and can change much with that order.", "The remaining notes are on the crystal's structure and ground state.", "r²SCAN can give a metal moments that are too large, or that the real one lacks, and can choose the wrong order."], "values": {"plasma_frequency_eV": 5.3, "rms_fermi_velocity_1e5_m_per_s": 3.93, "resistivity_times_mean_free_path_1e-16_ohm_m2": 8.94, "lowest_plasma_frequency_eV": 5.04, "highest_plasma_frequency_eV": 5.43, "resistivity_times_mean_free_path_along_best_axis_1e-16_ohm_m2": 8.84, "resistivity_times_mean_free_path_along_worst_axis_1e-16_ohm_m2": 9.14, "spin_polarisation_of_current_percent": 49}, "structure": {"cell": {"a": 7.97, "c": 3.706}, "sites": [["Ni", "8i", 0.3433, 0, 0], ["Pt", "8h", 0.3323, 0.3323, 0], ["Cu", "2a", 0, 0, 0]], "relaxed_in": "r²SCAN", "starting_structure": "a calculated one from the Alexandria database"}, "ground_state": {"method": "r²SCAN", "program": "dft", "energy_above_hull_meV_per_atom": 79, "magnetic_order": "ferromagnetic"}, "notes_on_the_results": {"notes": ["The plasma frequency is 5.43 eV in the ab plane and 5.04 along c, with a root mean square of 5.30.", "The resistivity times λ is 8.84 × 10⁻¹⁶ Ω m² in the ab plane and 9.14 along c, with a harmonic mean of 8.94.", "The mean plasma frequency is 4.57 eV for the majority spin and 2.69 eV for the minority spin, which add in squares. In these sums the two spins have 0.16 and 0.76 states per eV and atom, with root-mean-square velocities of 8.14 and 2.19 × 10⁵ m/s. With one relaxation time, the current's spin polarisation is 49%, in favour of the majority spin."]}, "run_times": {"this_property": ["r²SCAN single point with band energies, 5 runs (9 atoms, 1,296 k-points, spin-polarised): from 19 s (bands at 78 k-points) to 59 s (bands at 320 k-points) on 16 vCPUs, summing to 3.3 min.", "BoltzTraP2, band interpolation and Boltzmann transport, 3 runs (9 atoms, 17 bands): from 23 s (430 irreducible k-points) to 25 s (210 irreducible k-points) on 4 vCPUs (AMD EPYC), summing to 72 s.", "Together these used 57 vCPU-minutes."]}}